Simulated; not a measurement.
{"formula": "HfTiAs", "space_group": "P4/nmm", "property": "orbital make-up of the electronic states", "method": {"name": "r²SCAN, with Löwdin's projections of the states", "program": "our DFT code", "known_error": "In our tests on 61 crystals, our DFT code and VASP agreed within 0.05 eV on a centre and 1 point on a share nine times in ten, but another choice of orbitals often changes a share by 10 to 60% of itself, and typically moves a centre by 0.1 eV, or by 0.3 for an early metal's d and 0.7 for a metal's p."}, "notes": ["Our DFT code projects the states on free atoms' orbitals, made orthogonal by Löwdin's method, and our own script averages over energy, so counts and shares are approximate.", "A shell's centre is the mean energy of the middle 80% of its filled states, over all its element's atoms, and its marks are the means around their 10% and 90% points. Its count includes its share of the bonds, so a formally empty shell has one too.", "Energies are from the Fermi level, and states are counted down to −17 eV. A shell may have gaps between its marks, so its centre is a mean and needn't be a level. Weight in a distant band can pull a mark far out, and the centre too.", "Densities of states are of both spins, and are converged to about 5%, except beside narrow peaks and in dips. Those at the Fermi level are averaged over about 0.1 eV, so beside a steep edge they take in its tail.", "The rest of the states lies in shells that aren't named, such as most elements' outer s, or in no orbital, as between the atoms. Most metals' empty p shells aren't projected on, so their neighbours' counts and shares take in part of that weight.", "These states are calculated without spin–orbit coupling, which would split Hf 5d."], "caution": "The crystal's structure or ground state is in some doubt; see the notes after the results.", "values": {"filled_shells": {"Hf 5d": {"electrons_per_atom": 3.2, "centre_eV": -2.7, "lower_mark_eV": -7.7, "upper_mark_eV": -0.7}, "Ti 3d": {"electrons_per_atom": 3.1, "centre_eV": -1.59, "lower_mark_eV": -4.8, "upper_mark_eV": -0.3}, "As 4s": {"electrons_per_atom": 1.4, "centre_eV": -12.44, "lower_mark_eV": -13.1, "upper_mark_eV": -10.7}, "As 4p": {"electrons_per_atom": 3.8, "centre_eV": -4.59, "lower_mark_eV": -6.2, "upper_mark_eV": -3.0}}, "states_at_the_fermi_level_per_eV_per_atom": 0.49, "mean_states_per_eV_per_atom_in_ranges_from_the_fermi_level": {"−1.5 to 0 eV": 0.66, "−0.3 to 0 eV": 0.54, "0 to 0.3 eV": 0.44, "0 to 1.5 eV": 0.56}, "shares_at_the_fermi_level_percent": {"Ti 3d": 58, "Hf 5d": 34, "As 4p": 3, "the rest": 5}, "states_at_the_fermi_level_per_eV_per_atom_of_its_element": {"Hf 5d": 0.5, "Ti 3d": 0.85, "As 4s": 0.006, "As 4p": 0.039}}, "structure": {"origin_choice": 2, "cell": {"a": 3.725, "c": 7.447}, "sites": [["Hf", "2c", 0.25, 0.25, 0.366], ["Ti", "2a", 0.75, 0.25, 0], ["As", "2c", 0.25, 0.25, 0.7445]], "relaxed_in": "r²SCAN", "starting_structure": "a calculated one from the Alexandria database"}, "ground_state": {"method": "r²SCAN", "program": "our DFT code", "energy_above_hull_meV_per_atom": 8, "magnetic_order": "none"}, "notes_on_the_results": {"notes": ["Within 1.5 eV of the Fermi level the density of states, per eV and atom and averaged over about 0.1 eV, is highest (1.12) at the lower end of that range. Within 1.5 eV of the Fermi level it is lowest (0.39) at +0.15 eV.", "The remaining notes are on the crystal's structure and ground state.", "The crystal lies 8 meV per atom above another structure of this formula, one from OQMD in space group Pnma."]}, "run_times": {"this_property": ["Our DFT code, r²SCAN single point with density of states (6 atoms, 500 k-points, 2,916-point k-mesh for the density of states): 88 s on 4 vCPUs (Intel Xeon)."]}}